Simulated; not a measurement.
{"formula": "HoZn3", "space_group": "Pnma", "property": "phonon-limited electrical resistivity", "method": {"name": "Harmonic phonons and their coupling to the electrons by linear response in r²SCAN, without spin–orbit coupling, and then the Boltzmann equation, whose result our own script scales to the converged plasma energy", "program": "our DFT code", "known_error": "In our tests it gave 0.35 to 1.6 times the measured resistivities of 37 compounds, and typically 0.85 times, but no crystal in those tests has 4f moments."}, "notes": ["The mesh of phonons stands for a supercell 12 Å wide. The electrons' smearing of 0.4 eV, with which the phonons were calculated, can hide a weak charge-density wave. For the sums over the Fermi surface, the phonons and their coupling were interpolated onto a much denser mesh.", "The resistivity that is given without an axis is the inverse of the conductivity's mean over directions, the mean free path is a mean too, and the plasma energy a root mean square.", "The 4f moments of Ho, which would scatter the carriers too, are left out.", "In our tests on 20 superconductors, λ in r²SCAN was typically 1.5 times the value inferred from experiment.", "The remaining notes are on the crystal's structure and ground state.", "Ho is calculated as trivalent, with its 4f electrons held in the core, so their moment and levels are left out. Its PAW file is pslibrary's, regenerated with an added f projector that was set by agreement with VASP."], "caution": "Some of these results are doubtful; see the notes after them.", "structure": {"cell": {"a": 6.62, "b": 4.308, "c": 9.925}, "sites": [["Ho", "4c", 0.2198, 0.25, 0.1615], ["Zn", "4c", 0.0831, 0.25, 0.8534], ["Zn", "4c", 0.2795, 0.25, 0.4563], ["Zn", "4c", 0.4624, 0.25, 0.895]], "relaxed_in": "r²SCAN", "starting_structure": "a measured one from the Crystallography Open Database"}, "values": {"resistivity_300K_microohm_cm": 35, "resistivity_by_axis_300K_microohm_cm": {"a": 34, "b": 28, "c": 50}, "resistivity_rise_300K_percent_per_K": 0.35, "resistivity_77K_microohm_cm": 6.9, "resistivity_of_8nm_wire_along_best_of_three_axes_300K_microohm_cm": 42, "current_weighted_mean_free_path_300K_nm": 5.3, "drude_lifetime_300K_fs": 9.5, "electronic_thermal_conductivity_by_wiedemann_franz_300K_W_per_m_K": 21, "plasma_energy_eV": 3.8, "plasma_energy_by_axis_eV": {"a": 3.8, "b": 4.3, "c": 3.2}, "root_mean_square_fermi_speed_1e6_m_per_s": 0.5, "states_of_both_spins_at_fermi_level_per_eV_per_atom": 0.4, "electron_phonon_coupling_lambda": 0.42, "transport_electron_phonon_coupling": 0.43, "phonon_energy_below_which_half_of_the_transport_coupling_lies_meV": 11, "phonon_energy_below_which_half_of_the_resistivity_at_77K_lies_meV": 10}, "ground_state": {"method": "r²SCAN", "program": "our DFT code", "energy_above_hull_meV_per_atom": 0, "magnetic_order_without_4f_moments": "none"}, "notes_on_the_results": {"notes": ["In μΩ cm, the resistivity is 1207 times the transport coupling, λ_tr, over the square of the plasma energy in eV, times 0.98 for how fully 300 K excites the phonons, and times 1.00 for the rest: the current favours the states that scatter least, and the bands change within kT of the Fermi level. The rise with temperature and the value at 77 K are by Ziman's formula, which at 77 K lay 10 to 80% above the full Boltzmann equation in our tests.", "The wire is a square one along b, the best of three directions at right angles, whose walls scatter every electron diffusely. Wires in other directions may differ: in our two tests on cubic metals, they gave up to 7% more in NiAl, and about twice as much in ReO₃.", "The mean free path isn't scaled to the converged plasma energy, and its convergence with the mesh for the Fermi surface wasn't checked. With an eighth of the points on the mesh for the Fermi surface, the resistivity comes out within 1%, and the wire's differs by under 1%. The full mesh's density of states is within 3% of the converged one. The phonons' own mesh wasn't refined. At q = (0, 0, 0.5), q = (0, 0.5, 0), q = (0, 0.5, 0.5), q = (0.5, 0, 0), q = (0.5, 0.5, 0) and q = (0.5, 0.5, 0.5) in the reciprocal axes of the cell that is given, where a distortion would double the primitive cell, the phonons are merely interpolated, so an instability there could be missed.", "The remaining notes are on the crystal's structure and ground state.", "Only estimates put some other structures of this formula higher, so one may still be lower. They rest partly on a stored DFT result in VASP's r²SCAN, shifted by a fit to the scale of our DFT code's r²SCAN, and partly on a structure that a learned potential relaxed, and DFT didn't."]}, "run_times": {"this_property": ["Our DFT code, r²SCAN single point (16 atoms, 36 k-points): 12 s on 4 vCPUs (Intel Xeon).", "Our DFT code, r²SCAN single point (16 atoms, 324 k-points): 16 s on 16 vCPUs (Intel Xeon).", "Our DFT code, r²SCAN relaxation (16 atoms, 140 k-points, 2 steps): 5 s on 16 vCPUs (AMD EPYC).", "Our DFT code, r²SCAN DFPT electron–phonon coupling with its ground state, Boltzmann resistivity and Eliashberg equations (16 atoms, 162 k-points, 6-point q-mesh, 3,072-point fine k- and q-mesh): 70 min on 60 vCPUs (Intel Xeon).", "Together these used 70 vCPU-hours."]}}